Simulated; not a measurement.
{"formula": "SmYNCl3", "space_group": "C2/m", "property": "relaxed structure and formation energy", "method": {"name": "r²SCAN", "program": "our DFT code", "known_error": "On compounds of trivalent lanthanides with 4f in the core in our tests, it missed measured volumes by 1.5% and five formation enthalpies by 0.1 eV per atom on average. Its competing phases and elements may have used any of our builds. Put on one zero, their energies agreed within 0.13 meV per atom in nine of ten, but about one magnetic run in fifty ended in another state."}, "notes": ["A learned potential took the relaxation's first steps, and DFT finished it. No distortion of lower symmetry was looked for, except any that an order of spins or orbitals brings, so the crystal may be unstable against one.", "The hull is built from a list of measured and predicted phases of these elements, in the same method. Most of those were relaxed by a learned potential and then loosely by DFT, which in a few left the potential's cell as it was.", "A label such as Cl1 counts that element's sites, in the structure's order.", "Our list of phases has no other structure of this formula, so none was compared.", "Sm is calculated as trivalent, with its 4f electrons held in the core, so their moment and levels are left out. Its PAW file is pslibrary's, regenerated with an added f projector that was set by agreement with VASP.", "Holding 4f in the core leaves false steps in formation energy from one lanthanide to the next. The energy above the hull mostly cancels these steps. A frozen 4f shell overstates the lanthanides' contraction. In our r²SCAN tests against measured cells, insulators' volumes were typically 2% too large with Pr or Nd and 1 to 2% too small with Dy to Tm, against 0.5% too large with Y, La or Lu. Sm's empty 4f level may really lie below the conduction band, and narrow the gap.", "The gap in r²SCAN is usually too narrow, unless a real 4f level lies inside it."], "values": {"formation_energy_eV_per_atom": -2.453, "energy_above_hull_meV_per_atom": 6, "band_gap_eV": 2.36, "gap_is_direct": false, "least_direct_gap_eV": 3.08, "density_g_per_cm3": 4.19, "volume_Å3_per_atom": 23.77, "magnetic_order_without_4f_moments": "none", "dimensions_of_bonding": 3, "is_polar": false, "nearest_neighbours_Å": {"Y–N": 2.23, "Sm–N": 2.35, "Y–Cl": 2.75, "Sm–Cl": 2.82}, "neighbours": {"Sm": "2 N at 2.35 Å (112° apart) and 5 Cl (2 at 2.82, 1 at 2.87 and 2 at 2.93 Å)", "Y": "2 N at 2.23 Å (82° apart), 5 Cl (2 at 2.75, 2 at 2.78 and 1 at 3.37 Å) and 1 Y at 3.36 Å", "N": "2 Y at 2.23 Å and 2 Sm at 2.35 Å", "Cl1": "2 Y at 2.75 Å and 1 Sm at 2.82 Å", "Cl2": "3 Y (2 at 2.78 and 1 at 3.37 Å) and 1 Sm at 2.87 Å", "Cl3": "3 Sm (1 at 2.82 and 2 at 2.93 Å)"}, "shortest_distances_of_other_pairs_Å": {"Sm–Y": 3.76, "Sm–Sm": 3.9}, "lowest_mixture_of_other_formulas": [{"formula": "Sm2NCl3", "space_group": "Pbcn", "share_of_atoms": 0.5, "formation_energy_eV_per_atom": -2.456, "structure_is_by_analogy": true}, {"formula": "Y2NCl3", "space_group": "Pbcn", "share_of_atoms": 0.5, "formation_energy_eV_per_atom": -2.461, "structure_is_by_analogy": true}], "energy_above_that_mixture_meV_per_atom": 6}, "structure": {"cell": {"a": 15.804, "b": 3.897, "c": 10.641, "beta": 119.47}, "sites": [["Sm", "4i", 0.137, 0, 0.2924], ["Y", "4i", 0.4124, 0, 0.0457], ["N", "4i", 0.4257, 0, 0.8464], ["Cl", "4i", 0.0545, 0, 0.7529], ["Cl", "4i", 0.2246, 0, 0.1116], ["Cl", "4i", 0.3389, 0, 0.4869]], "relaxed_in": "r²SCAN", "before_relaxation": {"source": "a calculated one from the Open Quantum Materials Database", "space_group": "C2/m", "cell": {"a": 15.966, "b": 3.906, "c": 10.62, "beta": 119.46}, "sites": [["Sm", "4i", 0.137, 0, 0.2935], ["Y", "4i", 0.4137, 0, 0.0476], ["N", "4i", 0.4255, 0, 0.8452], ["Cl", "4i", 0.0531, 0, 0.7496], ["Cl", "4i", 0.222, 0, 0.1092], ["Cl", "4i", 0.3377, 0, 0.4841]]}}, "notes_on_the_results": {"notes": ["Through its 2 N and 5 Cl, Sm shares edges with 4 Sm and 4 Y, and a corner with 1 Y. Through its 2 N and 5 Cl, Y shares edges with 4 Sm and 5 Y, and a corner with 1 Sm.", "The strongest bonds, judged by their lengths, form a three-dimensional network, which would be layers without the Y–Cl bonds of 3.37 Å or more.", "The formation energy is relative to rhombohedral Sm, hcp Y (ferromagnetic in r²SCAN, unlike the real metal; the moments lower that metal by about 40 meV per Y atom), N₂ molecules and Cl₂ molecules.", "No moments survive from a start with parallel spins.", "The band gap is indirect, from the zone-boundary point k = (0.5, 0.5, 0) to the zone-boundary point k = (1, 0, 0). The least direct gap lies at the zone-boundary point k = (1, 0, 0). Here k is in the reciprocal axes of the conventional cell."]}, "run_times": {"relaxation_and_ground_state": ["The learned potential PET-OMat, first guess at the structure, which DFT may not use (12 atoms): 7 s on 4 vCPUs (Intel Xeon).", "Our DFT code, r²SCAN single point, 2 runs (12 atoms): 16 s (36 k-points, spin-polarised) and 18 s (144 k-points) on 4 vCPUs (Intel Xeon).", "Our DFT code, r²SCAN relaxation (12 atoms, 36 k-points, 8 steps): 29 s on 4 vCPUs (Intel Xeon).", "Our DFT code, r²SCAN single point with band energies (12 atoms, 36 k-points, bands at 99 k-points): 11 s on 16 vCPUs (Intel Xeon).", "Our DFT code, r²SCAN single point with band energies, 2 runs (12 atoms, 36 k-points): 13 s (bands at 15 k-points) and 22 s (bands at 53 k-points) on 4 vCPUs (Intel Xeon).", "Together these used 9.9 vCPU-minutes."]}}